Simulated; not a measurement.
{"formula": "Pd4Pt2Au3", "space_group": "C2/m", "property": "relaxed structure and formation energy", "method": {"name": "r²SCAN", "program": "our DFT code", "known_error": "On alloys and other crystals with few anions or none in our tests, it missed measured formation enthalpies by 0.05 eV per atom and volumes by 1.5% on average. Its competing phases and elements may have used any of our builds. Put on one zero, their energies agreed within 0.13 meV per atom in nine of ten, but about one magnetic run in fifty ended in another state."}, "notes": ["A learned potential took the relaxation's first steps, and DFT finished it. No distortion of lower symmetry was looked for, except any that an order of spins or orbitals brings, so the crystal may be unstable against one.", "The values with spin–orbit coupling rest on a further run, with no atom moved. All the others leave it out. In our tests on six compounds, our DFT code and VASP differed by 0.01 eV per atom on average in the coupling's effect on the formation energy.", "The hull is built from a list of measured and predicted phases of these elements, in the same method. Most of those were relaxed by a learned potential and then loosely by DFT, which in a few left the potential's cell as it was.", "In our tests the cohesive energies of 22 transition metals missed by 0.4 eV per atom on average, and a compound carries its elements' errors in proportion.", "The states at the Fermi level are averaged over about 0.1 eV.", "A label such as Pd1 counts that element's sites, in the structure's order.", "The formation energy is relative to fcc Pd (ferromagnetic in r²SCAN, unlike the real metal; the moments lower that metal by about 10 meV per Pd atom), fcc Pt and fcc Au.", "Our list of phases has no other structure of this formula, so none was compared."], "structure": {"cell": {"a": 11.986, "b": 3.985, "c": 6.28, "beta": 108.35}, "sites": [["Pd", "4i", 0.2237, 0, 0.3333], ["Pd", "4i", 0.4448, 0, 0.6691], ["Pt", "4i", 0.3311, 0, 0.9962], ["Au", "2a", 0, 0, 0], ["Au", "4i", 0.1121, 0, 0.6626]], "relaxed_in": "r²SCAN", "before_relaxation": {"source": "a calculated one from the Alexandria database", "space_group": "C2/m", "cell": {"a": 12.128, "b": 4.02, "c": 6.333, "beta": 108.45}, "sites": [["Pd", "4i", 0.2236, 0, 0.3327], ["Pd", "4i", 0.4445, 0, 0.6694], ["Pt", "4i", 0.331, 0, 0.9962], ["Au", "2a", 0, 0, 0], ["Au", "4i", 0.1122, 0, 0.6631]]}}, "values": {"formation_energy_eV_per_atom": -0.03, "energy_above_hull_meV_per_atom": 55, "cohesive_energy_eV_per_atom": 4.26, "band_gap_eV": 0.0, "states_at_fermi_level_per_eV_per_atom": 0.99, "unenhanced_sommerfeld_coefficient_mJ_per_K2_per_mol_of_atoms": 2.34, "density_g_per_cm3": 16.41, "volume_Å3_per_atom": 15.81, "magnetic_order": "none", "formation_energy_with_spin_orbit_eV_per_atom": -0.044, "band_gap_with_spin_orbit_eV": 0.0, "states_at_fermi_level_with_spin_orbit_per_eV_per_atom": 0.95, "dimensions_of_bonding": 3, "is_polar": false, "nearest_neighbours_Å": {"Pd–Au": 2.79, "Pt–Pt": 2.79, "Pd–Pt": 2.8}, "neighbours": {"Pd1": "4 Au (3 at 2.79 and 1 at 2.84 Å), 3 Pt at 2.80 Å and 5 Pd (2 at 2.81, 1 at 2.82 and 2 at 2.83 Å) [cuboctahedron]", "Pd2": "2 Pt at 2.80 and 2.84 Å, 6 Au (2 at 2.80, 2 at 2.81 and 2 at 2.84 Å) and 4 Pd (1 at 2.82 and 3 at 2.83 Å) [cuboctahedron]", "Pt": "2 Pt at 2.79 Å, 5 Au (1 at 2.80, 2 at 2.84 and 2 at 2.85 Å) and 5 Pd (4 at 2.80 and 1 at 2.84 Å) [cuboctahedron]", "Au1": "6 Pd (4 at 2.80 and 2 at 2.84 Å), 4 Pt at 2.84 Å and 2 Au at 2.84 Å [cuboctahedron]", "Au2": "7 Pd (3 at 2.79, 2 at 2.81 and 2 at 2.84 Å), 3 Pt (1 at 2.80 and 2 at 2.85 Å) and 2 Au at 2.82 and 2.84 Å [cuboctahedron]"}, "lowest_mixture_of_other_formulas": [{"formula": "PdAu", "space_group": "I4_1/amd", "share_of_atoms": 0.667, "formation_energy_eV_per_atom": -0.111, "structure_is_from": "our own calculations"}, {"formula": "Pd3Pt5", "space_group": "R-3m", "share_of_atoms": 0.222, "formation_energy_eV_per_atom": -0.036, "structure_is_from": "Alexandria"}, {"formula": "PdPt3", "space_group": "Cmmm", "share_of_atoms": 0.111, "formation_energy_eV_per_atom": -0.03, "structure_is_from": "Alexandria"}], "energy_above_that_mixture_meV_per_atom": 55}, "notes_on_the_results": {"notes": ["No lower state came from starting with parallel or opposed spins. The first, coarse run had moments, which died in the relaxation."]}, "run_times": {"relaxation_and_ground_state": ["The learned potential PET-MAD, first guess at the structure, which DFT may not use (9 atoms): 14 s on 4 vCPUs (AMD EPYC).", "Our DFT code, r²SCAN single point, 15 runs (9 atoms): from 15 s (240 k-points, light settings) to 46 s (225 k-points, spin-polarised, light settings) on 4 vCPUs (AMD EPYC), summing to 7.0 min.", "Our DFT code, r²SCAN single point, 5 runs: from 16 s (18 atoms, 120 k-points, spin-polarised, light settings) to 34 s (18 atoms, 144 k-points, spin-polarised, light settings) on 16 vCPUs (AMD EPYC), summing to 1.8 min.", "Our DFT code, r²SCAN relaxation, 2 runs (9 atoms, 270 k-points, spin-polarised, 6 steps): 29 to 30 s each on 16 vCPUs (AMD EPYC).", "Our DFT code, r²SCAN single point with band energies (9 atoms, 360 k-points, bands at 463 k-points): 21 s on 16 vCPUs (AMD EPYC).", "Our DFT code, r²SCAN single point with density of states (9 atoms, 135 k-points, 1,080-point k-mesh for the density of states): 12 s on 16 vCPUs (AMD EPYC).", "Our DFT code, r²SCAN+SOC single point with density of states (9 atoms, 135 k-points, 1,080-point k-mesh for the density of states): 38 s on 16 vCPUs (AMD EPYC).", "Together these used 93 vCPU-minutes."]}}